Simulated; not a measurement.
{"formula": "La[B(OH)4](SO4)·H2O", "space_group": "P-1", "property": "refractive index and optical absorption", "method": {"name": "r²SCAN+rVV10 by independent particles, moved to HSE06's gap, without excitons, local fields, phonons or spin–orbit coupling", "program": "dft", "known_error": "In our tests on 54 crystals with direct gaps over 1.2 eV, it missed the refractive index measured below the gap by 3% on average, while Abbe numbers were about a quarter too high, and absorption near the edge was often only half the measured."}, "notes": ["Local fields would lower the index and the absorption most for light polarised perpendicular to its layers. In our tests on four layered semiconductors, that index less the one within the layers was 0.2 to 0.6 too high, so a large birefringence may be half the real one, and a small one many times too small or of the wrong sign. r²SCAN+rVV10 misplaces the f levels of La, so the transitions from or to them are unreliable.", "The onsets share the error of HSE06's gap. In our tests on 19 crystals other than halides to which it gave over 6 eV, HSE06 missed the measured gap, mostly an edge of absorption, by 0.65 eV on average, and was usually too narrow.", "Coordinates of k are in the reciprocal axes of the conventional cell.", "The remaining notes are on the crystal's structure and ground state.", "The gap in r²SCAN+rVV10 is typically 20 to 30% too narrow, by our tests."], "values": {"refractive_index_at_long_wavelengths": 1.58, "electronic_permittivity": 2.49, "refractive_index_at_589_nm": 1.59, "refractive_index_at_589_nm_by_polarisation": {"at 33° from c": 1.57, "at 37° from b": 1.59, "at 24° from a": 1.6}, "birefringence_at_long_wavelengths": 0.031, "birefringence_at_589_nm": 0.032, "abbe_number": 87, "onset_of_direct_absorption_at_1_per_μm_eV": 7.87, "onset_above_band_gap_eV": 0.12, "onset_of_direct_absorption_at_10_per_μm_eV": 8.02, "direct_absorption_at_589_nm_per_μm": 0, "efficiency_of_an_ideal_solar_cell_0.5_μm_thick_by_direct_absorption_percent": 0.0}, "structure": {"cell": {"a": 6.281, "b": 6.808, "c": 8.569, "alpha": 81.69, "beta": 77.11, "gamma": 87.08}, "sites": [["La", "2i", 0.099, 0.1916, 0.2678], ["H", "2i", 0.0193, 0.7483, 0.0723], ["H", "2i", 0.162, 0.4118, 0.8989], ["H", "2i", 0.2857, 0.0685, 0.803], ["H", "2i", 0.3541, 0.5207, 0.6867], ["H", "2i", 0.4396, 0.7784, 0.9885], ["H", "2i", 0.4634, 0.1869, 0.489], ["B", "2i", 0.3998, 0.7857, 0.7563], ["S", "2i", 0.2376, 0.7224, 0.3159], ["O", "2i", 0.0965, 0.8348, 0.4399], ["O", "2i", 0.1072, 0.2872, 0.9653], ["O", "2i", 0.1321, 0.5372, 0.3106], ["O", "2i", 0.2342, 0.9455, 0.7827], ["O", "2i", 0.246, 0.8556, 0.1592], ["O", "2i", 0.2636, 0.6193, 0.7445], ["O", "2i", 0.4255, 0.1712, 0.3877], ["O", "2i", 0.4561, 0.6891, 0.349], ["O", "2i", 0.4789, 0.2547, 0.1153]], "relaxed_in": "r²SCAN+rVV10", "starting_structure": "a calculated one from the Open Quantum Materials Database"}, "ground_state": {"method": "r²SCAN+rVV10", "program": "dft", "energy_above_hull_meV_per_atom": 0, "magnetic_order": "none"}, "notes_on_the_results": {"notes": ["Every transition is moved up by 2.06 eV, which makes the least direct gap 7.83 eV, as in HSE06. The band gap in HSE06 is 7.75 eV, and without phonons nothing is absorbed between the two.", "The transition across r²SCAN+rVV10's least direct gap, at the zone-boundary point k = (0.5, 0, 0), is forbidden or nearly so: its Kane energy 2|p|²/m is under 0.01 eV. The first transition at that point whose mean Kane energy is 1 eV or more lies 2.08 eV higher.", "The polarisations' onsets lie close together: their spread, from where one reaches 1 per μm to where all do, is 0.05 eV.", "Up to 15 eV, the mean ε₂, smoothed by 0.1 eV, has peaks of 0.59 at 8.3 eV and 2.8 at 12.3 eV."]}, "run_times": {"this_property": ["HSE06 single point with band energies (36 atoms, 18 k-points, bands at 7 k-points): 17 s on 16 vCPUs (AMD EPYC).", "r²SCAN+rVV10 single point with independent-particle optics (36 atoms, 48 k-points, 24-point k-mesh for the optics, 196 bands, k·p interpolation between the k-points): 50 s on 16 vCPUs (Intel Xeon).", "r²SCAN+rVV10 single point with independent-particle optics (36 atoms, 48 k-points, 1 k-point for the optics, 87 empty bands): 38 s on 16 vCPUs (Intel Xeon).", "Together these used 28 vCPU-minutes."]}}